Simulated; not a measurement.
{"formula": "MoCr3N", "space_group": "Pm-3m", "property": "a calculation that gave no result", "of": {"calculation": "magnetocrystalline anisotropy", "settings": {"functional": "r2SCAN", "self-consistent": false}}, "method": {"name": "magnetocrystalline anisotropy, for the crystal as relaxed in r²SCAN", "program": "dft"}, "notes": ["The remaining notes are on the crystal's structure and ground state.", "r²SCAN can give a metal moments that are too large, or that the real one lacks, and can choose the wrong order."], "structure": {"cell": {"a": 3.872}, "sites": [["Mo", "1a", 0, 0, 0], ["Cr", "3c", 0, 0.5, 0.5], ["N", "1b", 0.5, 0.5, 0.5]], "relaxed_in": "r²SCAN", "starting_structure": "a calculated one from the Alexandria database"}, "ground_state": {"method": "r²SCAN", "program": "dft", "energy_above_hull_meV_per_atom": 319, "magnetic_order": "antiferromagnetic"}, "notes_on_the_results": {"notes": ["The anisotropy is not settled, since spin–orbit coupling cants the spins or mixes the levels too strongly for second variation to hold. Second variation gives K = −0.93 MJ/m³, which isn't given as a value. Spin–orbit coupling is added to the collinear state by second variation. In r²SCAN the spin moments within atomic spheres are Mo ±0.06, Cr ±1.46 μB. The finest k-mesh has 2,744 points, with 74 empty bands and a smearing of 0.1 eV."]}, "run_times": {"this_calculation": ["r²SCAN single point with force-theorem magnetic anisotropy (10 atoms, 7×7×7 k-mesh, spin-polarised): 1.8 min on 4 vCPUs (Intel Xeon).", "r²SCAN single point with force-theorem magnetic anisotropy (10 atoms, 7×7×7 k-mesh, 14×14×14 k-mesh for the non-self-consistent bands, spin-polarised): 2.2 min on 16 vCPUs (Intel Xeon).", "pymatgen, Ewald sums of magnetic dipoles: 1 s on 4 vCPUs (Intel Xeon).", "Together these used 42 vCPU-minutes."]}}